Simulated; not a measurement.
{"title": "On LaCl₃(10-10), one La atom takes 2 NMe₂ in exchange for the surface's halide", "sort": "ligand exchange", "process": "A model of a step in thermal atomic layer etching. Materials and reagents are varied systematically, so this pair needn't be a known or workable etch.", "surface": "LaCl₃(10-10). The reacting atom is one of the top La atoms, chosen for its low coordination. It starts with 8 Cl as neighbours, of which no Cl is terminal.", "notation": "Each energy is that of its equation's right side less the left, so it's negative where energy is released. What isn't in square brackets is a gas. NMe₂ is dimethylamide.", "series": [{"series": "On chlorides, heavier halides and chlorinated surfaces, a metal atom takes 2 NMe₂ in exchange for the surface's halide", "what_changes": "the surface", "here": "LaCl₃(10-10)"}, {"series": "On LaCl₃(10-10), one La atom takes 2 of an anionic ligand in exchange for the surface's halide", "what_changes": "the ligand", "here": "NMe₂"}, {"series": "On LaCl₃(10-10), one La atom takes one NMe₂ after another", "what_changes": "their number", "here": 2}], "method": {"slab": "The slab was cut from the crystal, at r²SCAN+rVV10's lattice, as a stoichiometric and nonpolar one whose ending the learned potential PET-MAD chose. Both its sides were relaxed in r²SCAN+rVV10 before its lowest atoms were held. For this record DFT relaxed all but the 24 held atoms of the slab's 96 (La₂₄Cl₇₂), in a periodic cell of 14.92 by 15.09 Å at 60° (1.96 nm²) that is 32.5 Å high.", "dft": "Plane-wave PAW DFT in our DFT code, with a cutoff of 570 eV (around which the plane waves fade out), the Γ point alone, Gaussian smearing of 0.02 eV and a dipole correction. Each gas is one molecule in a box, at the same cutoff. Structures were converged on r²SCAN+rVV10's own forces, to 0.03 eV/Å unless a doubt says otherwise, by our optimiser, in which a learned potential only chooses the next point. Each energy is then a single point with a search for lower electronic states, magnetic ones included. The values in HSE06-D3(BJ), rev-vdW-DF2, RPBE and ωB97M-V are such single points on r²SCAN+rVV10's structures, and not those methods' own minima or saddles. RPBE has no dispersion term, so can put a state that dispersion binds, as it does a large adsorbed molecule, far too high.", "search": "Each changed surface was searched with the potential PET-MAD-S 1.6, learned from r²SCAN without spin, with D3(BJ) added, in 144 to 480 relaxations from random starts, short hot dynamics, ligands placed anew and hops of anions. Only forms in which every ligand is whole and bonded to the reacting atom, and no other metal atom has moved by over 1.6 Å, were counted. Those counts include a deeper search, from new starts and with more moves of anions, for the surface with 2 NMe₂ on its La atom and 2 Cl fewer and the surface without its La atom and 3 Cl. The vacancy was also searched without the limit on moves, which gained 0.1 eV at most. Molecules' shapes and spins were searched with the learned potential OrbMol-v2. DFT relaxed the lowest one or few of each, and its own lowest is given. A lower form may exist.", "crystal": "The bulk crystal is LaCl₃ in the space group P6_3/m, relaxed in r²SCAN+rVV10, with a 4×4×5 mesh of k-points."}, "known_errors": ["This sort missed our check against the temperatures at which chlorosilanes and TiCl₄ begin to etch fluoride powders, which tests only an order. Over 17 cases, the energy of an atom's whole removal from one flat face in r²SCAN+rVV10 put 28 of 38 like pairs (74%) in the measured order, where the mark was 75% and chance gives 50%. Those cases rest on seven slabs, and no other ligand or sort of surface was tested.", "A search with twice the effort and another seed led DFT to a form of one of the changed surfaces over 0.1 eV lower in 11 of 46 repeated cases (by up to 1.33 eV). Those repeats were made without any deeper search. On halides, slabs with 1.5 to 2.1 times the atoms changed 12 cases' energies by 0.076 eV on average (2.1% of their mean size), and by at most 0.22. VASP, on the same structures and where it found the same total moments, changed 26 cases' energies by 0.035 eV on average (1.3% of their mean size), and by at most 0.18. A finer k-mesh changed 24 cases' energies by 0.007 eV on average (0.2% of their mean size), and by at most 0.08.", "With two or more ligands on the atom, one search alone can miss a far lower form. ", "Molecules and crystals passed our check of the changes between like cases, against measured or tabulated enthalpies, which include the vibrations that these energies lack. r²SCAN+rVV10's mean errors, with their shares of the enthalpies' mean size, were 0.17 eV (5%) for 19 sublimations of halides, 0.10 eV (9%) for 13 gaseous dimers and adducts, 0.31 eV (33%) for 9 gas reactions that each exchange two to four F for Cl (half of it from InF₃ alone) and 0.33 eV (35%) for 4 reactions that form gaseous acetylacetonates. In the first two groups its values mostly lie above the enthalpies. On r²SCAN+rVV10's structures the four shares were 4, 8, 50 and 52% in HSE06-D3(BJ); 11, 10, 39 and 46% in rev-vdW-DF2; 43, 42, 41 and 53% in RPBE; 4, 5, 35 and 24% in ωB97M-V.", "Energies are electronic ones, extrapolated to no smearing, with no zero-point, thermal or entropy terms and no spin–orbit coupling. They hold for this slab and coverage, and the slab's size wasn't varied for this case.", "These are differences between minima. No barrier was calculated, nor any decomposition of the ligands, and each gas is the one written molecule, though some would condense or form larger ones."], "values": [{"quantity": "energy to take up the last ligand from its acid", "definition": "[the surface with 1 NMe₂ on its La atom and 1 Cl fewer] + HNMe₂ → [the surface with 2 NMe₂ on its La atom and 2 Cl fewer] + HCl", "eV": {"r²SCAN+rVV10": 1.54, "HSE06-D3(BJ)": 1.58, "rev-vdW-DF2": 1.46, "RPBE": 1.87, "ωB97M-V": 1.55}, "agreement": "The 4 methods with dispersion agree on the sign, and span 0.12 eV, or 8% of r²SCAN+rVV10's value. RPBE, without dispersion, has the same sign as r²SCAN+rVV10."}, {"quantity": "energy for the atom to leave with its ligands", "definition": "[the surface with 2 NMe₂ on its La atom and 2 Cl fewer] → [the surface without its La atom and 3 Cl] + LaCl(NMe₂)₂", "eV": {"r²SCAN+rVV10": 4.68, "HSE06-D3(BJ)": 4.74, "rev-vdW-DF2": 4.22, "RPBE": 1.3, "ωB97M-V": 5.22}, "agreement": "The 4 methods with dispersion agree on the sign, and span 1.00 eV, or 21% of r²SCAN+rVV10's value. RPBE, without dispersion, has the same sign as r²SCAN+rVV10."}, {"quantity": "energy for the atom to leave as its plain halide", "definition": "[the starting surface] → [the surface without its La atom and 3 Cl] + LaCl₃", "eV": {"r²SCAN+rVV10": 4.93, "HSE06-D3(BJ)": 5.1, "rev-vdW-DF2": 4.51, "RPBE": 2.21, "ωB97M-V": 5.44}, "agreement": "The 4 methods with dispersion agree on the sign, and span 0.93 eV, or 19% of r²SCAN+rVV10's value. RPBE, without dispersion, has the same sign as r²SCAN+rVV10."}, {"quantity": "energy of the whole removal from this site", "definition": "[the starting surface] + 2 HNMe₂ → [the surface without its La atom and 3 Cl] + LaCl(NMe₂)₂ + 2 HCl", "eV": {"r²SCAN+rVV10": 7.68, "HSE06-D3(BJ)": 7.83, "rev-vdW-DF2": 7.07, "RPBE": 4.95, "ωB97M-V": 8.24}, "agreement": "The 4 methods with dispersion agree on the sign, and span 1.17 eV, or 15% of r²SCAN+rVV10's value. RPBE, without dispersion, has the same sign as r²SCAN+rVV10."}, {"quantity": "energy of the whole removal from the bulk crystal", "definition": "[one La atom's share of the bulk crystal] + 2 HNMe₂ → LaCl(NMe₂)₂ + 2 HCl", "eV": {"r²SCAN+rVV10": 6.25, "HSE06-D3(BJ)": 6.38, "rev-vdW-DF2": 5.74, "RPBE": 4.24, "ωB97M-V": 6.6}, "agreement": "The 4 methods with dispersion agree on the sign, and span 0.86 eV, or 14% of r²SCAN+rVV10's value. RPBE, without dispersion, has the same sign as r²SCAN+rVV10."}], "states": {"about": "All of these are r²SCAN+rVV10's, unless a key names another method. An atom's number is its place in the cell, and a bonded neighbour is any atom within about 1.3 times the sum of the covalent radii. A slab's gap and edges are those of the whole thin slab at its k-points, surface states and underside included, so they aren't the material's own. Where a molecule has no bound empty level, its LUMO is a state of its box. The dipole is the whole cell's, and is positive where its positive end is on top. Numbers differ from state to state. Positions are those of the reacting atom, its ligands and their bonded neighbours, or of the atoms around a vacancy, with the vacuum along +z.", "each": [{"state": "the starting surface", "formula": "La₂₄Cl₇₂", "bonded_neighbours_Å": {"La22": "8 Cl at 2.87 to 3.00"}, "bonds_that_tie_it_to_the_surface_Å": {"La22": [2.87, 2.87, 2.89, 2.93, 2.95, 2.95, 3.0, 3.0]}, "bader_charges_e": {"La22": 2.14}, "gap_eV": {"r²SCAN+rVV10": 4.34, "HSE06-D3(BJ)": 5.71}, "band_edges_from_the_vacuum_eV": {"r²SCAN+rVV10": {"highest_filled": -8.01, "lowest_empty": -3.68}, "HSE06-D3(BJ)": {"highest_filled": -8.57, "lowest_empty": -2.87}}, "dipole_e_Å": -0.01, "positions_Å": "La22 11.19 1.09 16.20; Cl56 10.42 -1.09 14.37; Cl57 13.23 -1.09 16.48; Cl65 12.98 1.09 13.88; Cl75 10.42 3.28 14.37; Cl76 13.23 3.28 16.48; Cl77 8.31 1.09 15.90; Cl85 10.32 -1.09 17.85; Cl89 10.31 3.28 17.85"}, {"state": "the surface with 1 NMe₂ on its La atom and 1 Cl fewer", "formula": "La₂₄C₂H₆NCl₇₁", "other_starts_relaxed_by_dft_lie_higher_by_eV": [0.0, 0.04], "bonded_neighbours_Å": {"La22": "N96 2.57, H104 2.63, Cl88 2.90, Cl77 2.93, Cl56 2.93, Cl65 2.99, Cl57 3.00, Cl75 3.06, Cl76 3.07, C98 3.02"}, "bonds_that_tie_it_to_the_surface_Å": {"La22": [2.9, 2.93, 2.93, 2.99, 3.0, 3.06, 3.07]}, "ligands'_bonds_to_metal_atoms_Å": ["NMe₂: N96–La14 2.59, N96–La22 2.57, C98–La22 3.02"], "rise_from_its_starting_place_Å": 0.12, "bader_charges_e": {"La22": 2.11, "N96": -1.21, "sum over the ligands": -0.59}, "gap_eV": {"r²SCAN+rVV10": 3.11, "HSE06-D3(BJ)": 4.5}, "dipole_e_Å": 0.4}, {"state": "the surface with 2 NMe₂ on its La atom and 2 Cl fewer", "formula": "La₂₄C₄H₁₂N₂Cl₇₀", "other_starts_relaxed_by_dft_lie_higher_by_eV": [0.02, 0.07, 0.08], "bonded_neighbours_Å": {"La22": "N95 2.61, N104 2.63, H102 2.69, Cl77 2.94, Cl75 2.99, Cl76 3.01, Cl56 3.01, Cl65 3.05, Cl57 3.06, C97 3.00"}, "bonds_that_tie_it_to_the_surface_Å": {"La22": [2.94, 2.99, 3.01, 3.01, 3.05, 3.06]}, "ligands'_bonds_to_metal_atoms_Å": ["NMe₂: N95–La14 2.61, N95–La22 2.61, C97–La22 3.00", "NMe₂: N104–La20 2.57, N104–La22 2.63, C105–La20 3.02"], "rise_from_its_starting_place_Å": 0.17, "bader_charges_e": {"La22": 2.11, "N95": -1.21, "N104": -1.21, "sum over the ligands": -1.22}, "gap_eV": {"r²SCAN+rVV10": 3.0, "HSE06-D3(BJ)": 4.39}, "band_edges_from_the_vacuum_eV": {"r²SCAN+rVV10": {"highest_filled": -5.98, "lowest_empty": -2.98}, "HSE06-D3(BJ)": {"highest_filled": -6.56, "lowest_empty": -2.16}}, "dipole_e_Å": 0.75, "positions_Å": "La14 11.19 -3.12 16.30; La20 11.18 5.32 16.34; La22 11.19 1.10 16.38; Cl56 10.39 -1.06 14.44; Cl57 13.32 -1.09 16.44; Cl65 13.00 1.09 13.92; Cl75 10.39 3.24 14.45; Cl76 13.32 3.23 16.46; Cl77 8.29 1.09 15.89; N95 10.65 -1.03 17.77; C96 9.25 -0.95 18.24; C97 11.47 -0.54 18.87; H98 8.55 -1.23 17.46; H99 8.98 0.07 18.57; H100 9.08 -1.61 19.10; H101 11.13 -0.93 19.84; H102 11.40 0.57 19.00; H103 12.52 -0.78 18.76; N104 10.62 3.27 17.77; C105 11.48 3.71 18.87; C106 9.24 3.40 18.24; H107 11.04 3.49 19.84; H108 11.63 4.82 18.90; H109 12.48 3.27 18.84; H110 9.00 4.43 18.57; H111 9.04 2.75 19.10; H112 8.52 3.15 17.46"}, {"state": "HNMe₂", "formula": "C₂H₇N", "bonded_neighbours_Å": {"H1": "N2 1.01"}, "bader_charges_e": {"H1": 0.34, "N2": -1.03}}, {"state": "HCl", "formula": "HCl", "bonded_neighbours_Å": {"H1": "Cl2 1.28"}, "bader_charges_e": {"H1": 0.29, "Cl2": -0.29}}, {"state": "the surface without its La atom and 3 Cl", "formula": "La₂₃Cl₆₉", "other_starts_relaxed_by_dft_lie_higher_by_eV": [0.01, 0.19, 0.56], "bonded_neighbours_Å": {"Cl55": "La13 2.77, La14 2.88", "Cl73": "La21 2.77, La20 2.88", "Cl63": "La17 2.80, La16 2.80", "Cl85": "La20 2.76, La16 2.98", "Cl81": "La14 2.76, La17 2.98", "La14": "Cl81 2.76, Cl54 2.85, Cl55 2.88, Cl59 2.89, Cl82 2.90, Cl56 2.90, Cl76 2.94", "La20": "Cl85 2.76, Cl61 2.85, Cl73 2.88, Cl84 2.89, Cl68 2.89, Cl70 2.90, Cl69 2.93", "La16": "9 Cl at 2.80 to 3.09"}, "gap_eV": {"r²SCAN+rVV10": 4.16, "HSE06-D3(BJ)": 5.48}, "dipole_e_Å": 0.16, "positions_Å": "La14 18.58 9.74 15.98; La16 22.20 16.32 14.21; La20 18.58 18.67 15.98; Cl55 17.50 12.23 15.02; Cl63 20.38 14.20 14.05; Cl73 17.50 16.18 15.02; Cl81 20.50 11.62 16.61; Cl85 20.50 16.79 16.61"}, {"state": "LaCl(NMe₂)₂", "formula": "LaC₄H₁₂N₂Cl", "bonded_neighbours_Å": {"La1": "N12 2.24, N3 2.24, Cl2 2.67, C5 3.17, C13 3.18"}, "bader_charges_e": {"La1": 1.98, "Cl2": -0.77, "N3": -1.24, "N12": -1.24}, "homo_lumo_gap_eV": {"r²SCAN+rVV10": 3.23, "HSE06-D3(BJ)": 3.72}, "positions_Å": "La1 10.20 9.47 8.00; Cl2 12.03 10.32 6.25; N3 10.78 7.94 9.52; C4 10.07 7.45 10.68; C5 12.08 7.32 9.38; H6 9.09 7.93 10.76; H7 10.61 7.64 11.62; H8 9.89 6.36 10.63; H9 12.60 7.72 8.50; H10 12.02 6.23 9.25; H11 12.73 7.51 10.25; N12 8.36 10.71 8.33; C13 8.15 11.83 7.44; C14 7.33 10.59 9.33; H15 8.96 11.90 6.70; H16 8.12 12.79 7.98; H17 7.20 11.75 6.89; H18 7.52 9.74 9.99; H19 6.33 10.44 8.88; H20 7.26 11.49 9.97"}, {"state": "LaCl₃", "formula": "LaCl₃", "bonded_neighbours_Å": {"La1": "Cl3 2.58, Cl4 2.58, Cl2 2.58"}, "bader_charges_e": {"La1": 2.07, "Cl4": -0.69}}]}, "run_times": ["r²SCAN+rVV10 relaxation in our DFT code, with the learned potential PET-MAD choosing the steps, 16 runs (92 to 112 atoms): 38 to 704 s each on 16 vCPUs (AMD EPYC, Intel Xeon).", "r²SCAN+rVV10 single point in our DFT code, with a search for lower electronic states, 16 runs (92 to 112 atoms): 76 to 334 s each on 16 vCPUs (AMD EPYC, AMD EPYC 9755, Intel Xeon, Intel Xeon 6975P-C).", "search for low forms with the learned potential PET-MAD and D3(BJ), 7 runs (92 to 112 atoms): 737 to 2,215 s each on 16 vCPUs (AMD EPYC, Intel Xeon).", "search for low forms with the learned potential PET-MAD and D3(BJ) (96 atoms): 1,406 s on 32 vCPUs (AMD EPYC).", "rev-vdW-DF2 single point in our DFT code, with a search for lower electronic states, 5 runs (92 to 112 atoms): 58 to 209 s each on 16 vCPUs (AMD EPYC, AMD EPYC 9755, Intel Xeon).", "RPBE single point in our DFT code, with a search for lower electronic states, 5 runs (92 to 112 atoms): 40 to 145 s each on 16 vCPUs (AMD EPYC, AMD EPYC 9755, Intel Xeon).", "HSE06-D3(BJ) single point in our DFT code, with a search for lower electronic states, 3 runs (92 to 96 atoms): 18 to 22 s each on one H200.", "ωB97M-V single point in our DFT code, with a search for lower electronic states, 3 runs (96 to 112 atoms): 46 to 62 s each on one H100.", "HSE06-D3(BJ) single point in our DFT code, with a search for lower electronic states, 2 runs (104 to 112 atoms): 22 to 23 s each on one H100.", "search for a molecule's low forms with the learned potential OrbMol-v2, 4 runs (2 to 20 atoms): 9 to 81 s each on 8 vCPUs (AMD EPYC).", "r²SCAN+rVV10 relaxation of a molecule in our DFT code, with the learned potential OrbMol-v2 choosing the steps, 4 runs (2 to 20 atoms): 13 to 105 s each on 16 vCPUs (AMD EPYC, Intel Xeon).", "r²SCAN+rVV10 single point of a molecule in our DFT code, with a search for lower electronic states, 3 runs (2 to 10 atoms): 37 to 39 s each on 8 vCPUs (AMD EPYC).", "rev-vdW-DF2 single point of a molecule in our DFT code, with a search for lower electronic states, 3 runs (2 to 10 atoms): 21 to 26 s each on 8 vCPUs (AMD EPYC).", "RPBE single point of a molecule in our DFT code, with a search for lower electronic states, 3 runs (2 to 10 atoms): 9 to 13 s each on 8 vCPUs (AMD EPYC).", "HSE06-D3(BJ) single point of a molecule in our DFT code, with a search for lower electronic states, 3 runs (2 to 10 atoms): 17 to 31 s each on 8 vCPUs (AMD EPYC).", "ωB97M-V single point of a molecule in our DFT code, with a search for lower electronic states, 3 runs (2 to 10 atoms): 60 to 83 s each on 8 vCPUs (AMD EPYC).", "ωB97M-V single point in our DFT code, with a search for lower electronic states, 2 runs (92 atoms): 45 to 48 s each on one H200.", "r²SCAN+rVV10 single point of a molecule in our DFT code, with a search for lower electronic states (20 atoms): 82 s on 16 vCPUs (Intel Xeon 6975P-C).", "rev-vdW-DF2 single point of a molecule in our DFT code, with a search for lower electronic states (20 atoms): 64 s on 16 vCPUs (AMD EPYC 9755).", "RPBE single point of a molecule in our DFT code, with a search for lower electronic states (20 atoms): 25 s on 16 vCPUs (AMD EPYC).", "HSE06-D3(BJ) single point of a molecule in our DFT code, with a search for lower electronic states (20 atoms): 106 s on 16 vCPUs (AMD EPYC 9755).", "ωB97M-V single point of a molecule in our DFT code, with a search for lower electronic states (20 atoms): 301 s on 16 vCPUs (Intel Xeon).", "r²SCAN+rVV10 single point of the bulk crystal in our DFT code, with a search for lower electronic states (8 atoms): 7 s on 16 vCPUs (AMD EPYC).", "rev-vdW-DF2 single point of the bulk crystal in our DFT code, with a search for lower electronic states (8 atoms): 5 s on 16 vCPUs (AMD EPYC).", "RPBE single point of the bulk crystal in our DFT code, with a search for lower electronic states (8 atoms): 5 s on 16 vCPUs (AMD EPYC).", "HSE06-D3(BJ) single point of the bulk crystal in our DFT code, with a search for lower electronic states (8 atoms): 97 s on 16 vCPUs (AMD EPYC).", "ωB97M-V single point of the bulk crystal in our DFT code, with a search for lower electronic states (8 atoms): 18 s on one H200."]}